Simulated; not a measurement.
{"formula": "HoAl3(BO3)4", "space_group": "R32", "property": "point defect", "of": {"defect": "Zr on Ho's site"}, "method": {"name": "HSE06 supercell at one k-point, with the atoms held where r²SCAN left them after a search in PBEsol, and corrected for its size", "program": "VASP 6.6.1, with our DFT code for the band gap and the permittivities, and pydefect 0.10.1 for the correction"}, "notes": ["Charges from +1 to −3 were calculated, in a supercell of 120 atoms whose images lie 11.0 Å apart. There, at one mean-value k-point, away from Γ, VASP relaxed 19 defect structures with PBEsol, and then, with r²SCAN, the best at each charge that the defect held. A relaxation stops, often at its first step in the second functional, once it is predicted to gain under 4 meV more in the first or 8 meV in the second, and that gain is counted. One that runs out of steps may have up to 50 meV left. The size correction (after Kumagai and Oba) uses a static permittivity of 9.7 to 11.0 by axis.", "Each charge's spin was chosen at a k-point that splits degenerate levels, and in PBEsol unless another came close there, so a higher one may be the true one. Only the nearest neighbours are listed, so longer bonds may be left out.", "The remaining notes are on the crystal's structure and ground state.", "Ho is calculated as trivalent, with its 4f electrons held in the core, so their moment and levels are left out. Its PAW file is pslibrary's, regenerated with an added f projector that was set by agreement with VASP.", "The gap in r²SCAN is usually too narrow, but the 4f levels that are left out, above all Pr's and Tb's, can really lie inside a wide gap, and make the real one narrower still."], "caution": "Some of these results are doubtful; see the notes after them.", "values": {"host_band_gap_eV": 7.53, "stable_charges": [1, 0, -1, -2, -3], "transition_levels": [{"charges": "+1/0", "above_valence_band_eV": 4.59, "below_conduction_band_eV": 2.93}, {"charges": "0/-1", "above_valence_band_eV": 6.28, "below_conduction_band_eV": 1.25}, {"charges": "-1/-2", "above_valence_band_eV": 6.74, "below_conduction_band_eV": 0.79}, {"charges": "-2/-3", "above_valence_band_eV": 7.35, "below_conduction_band_eV": 0.18}]}, "structure": {"cell": {"a": 9.276, "c": 7.208}, "sites": [["Ho", "3a", 0, 0, 0], ["Al", "9d", 0.5556, 0, 0], ["B", "3b", 0, 0, 0.5], ["B", "9e", 0.4433, 0, 0.5], ["O", "9e", 0.5916, 0, 0.5], ["O", "9e", 0.8512, 0, 0.5], ["O", "18f", 0.033, 0.2164, 0.1872]], "relaxed_in": "r²SCAN", "starting_structure": "a measured one from the Crystallography Open Database"}, "ground_state": {"method": "r²SCAN", "program": "our DFT code", "energy_above_hull_meV_per_atom": 0, "magnetic_order_without_4f_moments": "none"}, "notes_on_the_results": {"notes": ["VASP then ran HSE06 on five of the defect's structures and on the perfect cell, with the atoms held. Those are the states that were stable in r²SCAN or might become so, with any other spin that lay lowest in PBEsol but that neither of the two could hold, and the hybrid hasn't tested any other charge. The valence-band top is the perfect cell's highest level, moved by r²SCAN's step from its k-point to the true top, and the gap of 7.5 eV is HSE06's by our DFT code. The 4f electrons of Ho are held in the core, so any band edge, level or trapping that they would bring is left out.", "As the Fermi level rises through the gap, the defect's charge goes from +1 to 0, then −1, then −2, then −3. (+1/0) lies 4.59 eV above the valence-band top and 2.93 eV below the conduction-band bottom. (0/−1) lies 6.28 eV above the valence-band top and 1.25 eV below the conduction-band bottom. (−1/−2) lies 6.74 eV above the valence-band top and 0.79 eV below the conduction-band bottom. (−2/−3) lies 7.35 eV above the valence-band top and 0.18 eV below the conduction-band bottom.", "Counting from the valence-band top, the study from r²SCAN's energies, in the same gap, has (+1/0) at 4.72 eV; (0/−1) at 6.25 eV; (−1/−2) at 6.77 eV; (−2/−3) at 7.35 eV.", "At a charge of +1, it has 6 O at 2.19 Å, where Ho had 6 O at 2.31 Å. At a charge of 0, with one unpaired electron and 97% of the atoms' spin on one Zr, it has 6 O at 2.29 Å, where Ho had 6 O at 2.31 Å. At a charge of −1, with two unpaired electrons and 93% of the atoms' spin on one Zr, it has 7 O at 2.31 to 2.81 Å, where Ho had 6 O at 2.31 Å. At a charge of −2, with one unpaired electron and 87% of the atoms' spin on one Zr, it has 7 O at 2.18 to 2.58 Å and 2 B at 2.34 to 2.44 Å, where Ho had 6 O at 2.31 Å, and lies 0.5 Å off the site. At a charge of −3, it has 6 O at 2.19 to 2.64 Å and 3 B at 2.35 to 2.53 Å, where Ho had 6 O at 2.31 Å (of which 1 O is now 2.81 Å away), and lies 0.5 Å off the site.", "Where Zr has a partly filled d or f shell, its levels are less sure, since its structures and spins come from semilocal functionals, and a hybrid too can misplace such a shell. That near the conduction-band bottom, and at so high a charge, (−2/−3) may not lie in the gap at all, given the error of the correction for the cell's size.", "In the study in r²SCAN, the last electron at a charge of −1, −2 and −3 is bound hardly more deeply, if at all, than one that traps itself in the perfect crystal, which gains 1.22 eV with its self-interaction avoided. So it may belong or pass to the host, and those charges may not be stable. HSE06 often makes so wide a gap too narrow, by a few tenths of an eV or, in the widest, by over 2 eV, so levels may lie further from one edge or both than is given, and one just inside the true gap may be missed."], "on_the_method": {"known_error": "Twenty donors' levels were 0.13 eV from measured ones on average, but the eight deeper than 0.1 eV were 0.3 off and the worst 1.2."}}, "run_times": {"this_property": ["Our DFT code, r²SCAN single point (20 atoms, 4×4×4 k-mesh): 17 s on 4 vCPUs (Intel Xeon).", "Our DFT code, HSE06 single point with band energies (20 atoms, 28 k-points, bands at 4 k-points): 47 s on 16 vCPUs (Intel Xeon).", "Our DFT code, r²SCAN single point with band energies (20 atoms, 100 k-points, bands at 4 k-points): 16 s on 4 vCPUs (Intel Xeon).", "Our DFT code, r²SCAN DFPT Γ-point phonons, permittivity and Born charges with their ground state (20 atoms, 4×4×4 k-mesh): 4.5 min on 16 vCPUs (AMD EPYC).", "pydefect, finite-size charge corrections, 25 runs: 2 to 3 s each on 4 vCPUs, summing to 59 s.", "Its runs, timed or not, include those on the perfect crystal, and the semilocal search for the defect's structures."]}}